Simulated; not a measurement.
{"formula": "VSn2", "space_group": "Fddd", "property": "orbital make-up of the electronic states", "method": {"name": "r²SCAN, with Löwdin's projections of the states", "program": "our DFT code", "known_error": "In our tests on 61 crystals, our DFT code and VASP agreed within 0.05 eV on a centre and 1 point on a share nine times in ten, but another choice of orbitals often changes a share by 10 to 60% of itself, and typically moves a centre by 0.1 eV, or by 0.3 for an early metal's d and 0.7 for a metal's p."}, "notes": ["Our DFT code projects the states on free atoms' orbitals, made orthogonal by Löwdin's method, and our own script averages over energy, so counts and shares are approximate.", "A shell's centre is the mean energy of the middle 80% of its filled states, over all its element's atoms, and its marks are the means around their 10% and 90% points. Its count includes its share of the bonds, so a formally empty shell has one too.", "Energies are from the Fermi level, and states are counted down to −17 eV. A shell may have gaps between its marks, so its centre is a mean and needn't be a level. Weight in a distant band can pull a mark far out, and the centre too.", "Densities of states are of both spins, and are converged to about 5%, except beside narrow peaks and in dips. Those at the Fermi level are averaged over about 0.1 eV, so beside a steep edge they take in its tail.", "The rest of the states lies in shells that aren't named, such as most elements' outer s, or in no orbital, as between the atoms. Most metals' empty p shells aren't projected on, so their neighbours' counts and shares take in part of that weight.", "These states are calculated without spin–orbit coupling, which would split Sn 5p.", "The remaining notes are on the crystal's structure and ground state.", "r²SCAN puts grey tin, the reference for Sn, about 0.1 eV per atom too far below white tin, the metal (against the real difference in Mehl et al., arXiv:2010.07168). So a metal's formation energy can be about 0.1 eV too high for each Sn atom, as our fit to measured intermetallics also finds, with a wide scatter. That changes its energy above the hull only where elemental Sn is a competing phase.", "r²SCAN can give a metal moments that are too large, or that the real one lacks, and can choose the wrong order.", "r²SCAN's large moments on V made several metals' volumes over 5% too large in our tests."], "caution": "The crystal's structure or ground state is in some doubt; see the notes after the results.", "values": {"filled_shells": {"V 3d": {"electrons_per_atom": 4.0, "centre_eV": -1.6, "lower_mark_eV": -4.0, "upper_mark_eV": -0.5}, "Sn 5s": {"electrons_per_atom": 1.5, "centre_eV": -7.2, "lower_mark_eV": -10.1, "upper_mark_eV": -2.9}, "Sn 5p": {"electrons_per_atom": 2.6, "centre_eV": -3.24, "lower_mark_eV": -8.1, "upper_mark_eV": -0.8}}, "states_at_the_fermi_level_per_eV_per_atom": 0.47, "mean_states_per_eV_per_atom_in_ranges_from_the_fermi_level": {"−1.5 to 0 eV": 0.76, "−0.3 to 0 eV": 0.45, "0 to 0.3 eV": 0.5, "0 to 1.5 eV": 0.69}, "shares_at_the_fermi_level_percent": {"V 3d": 53, "Sn 5p": 37, "Sn 5s": 6, "the rest": 4}, "states_at_the_fermi_level_per_eV_per_atom_of_its_element": {"V 3d": 0.75, "Sn 5s": 0.04, "Sn 5p": 0.26}}, "structure": {"origin_choice": 2, "cell": {"a": 5.513, "b": 9.616, "c": 18.75}, "sites": [["V", "16g", 0.125, 0.125, 0.2521], ["Sn", "16f", 0.125, 0.2904, 0.125], ["Sn", "16g", 0.125, 0.125, 0.5421]], "relaxed_in": "r²SCAN", "starting_structure": "a measured one from the Crystallography Open Database"}, "ground_state": {"method": "r²SCAN", "program": "our DFT code", "energy_above_hull_meV_per_atom": 38, "magnetic_order": "antiferromagnetic"}, "notes_on_the_results": {"notes": ["Within 1.5 eV of the Fermi level the density of states, per eV and atom and averaged over about 0.1 eV, is highest (1.11) at −1.35 eV. It stays above half of that from −2.78 to −0.38 eV. Within 1.5 eV of the Fermi level it is lowest (0.43) at −0.10 eV.", "The remaining notes are on the crystal's structure and ground state.", "Learned potentials relaxed some other structures of this formula and put them higher, and DFT didn't calculate them, so one may still be lower.", "In its magnetic order, a distortion strains the crystal by up to 0.4% and shifts atoms by up to 0.06 Å, which is averaged out in the structure that is given."]}, "run_times": {"this_property": ["Our DFT code, r²SCAN single point with density of states (24 atoms, 112 k-points, 588-point k-mesh for the density of states, spin-polarised): 7.3 min on 16 vCPUs (AMD EPYC)."]}}